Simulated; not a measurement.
{"formula": "NaI", "space_group": "Fm-3m", "property": "the elastic constants, and the bulk, shear and Young's moduli, in HSE06", "method": {"name": "small strains in HSE06, starting from the crystal as relaxed in HSE06", "program": "dft", "run_in": "HSE06", "as_run": ["The DFT code strained the relaxed crystal in HSE06. Its stresses are corrected for a coarse k-mesh by runs of r²SCAN."], "in_general": "The crystal is relaxed in HSE06, with D3 dispersion if its ground state is in HSE06+D3 or has layers, chains or molecules, and strained slightly along each independent direction, in its magnetic order. Each cell's atoms are relaxed on a coarse k-mesh, and r²SCAN's change of stress on a fine one corrects for that, except in magnetic, correlated or nearly gapless insulators. The moduli are Hill's means at 0 K. The DFT code relaxes the crystal and each strained cell's atoms, and gives the stresses. Our own scripts combine them and fit the constants."}, "notes": ["The DFT code strained the relaxed crystal in HSE06. Its stresses are corrected for a coarse k-mesh by runs of r²SCAN."], "values": {"bulk_modulus_in_HSE06_in_GPa": 16, "shear_modulus_in_HSE06_in_GPa": 9, "Young's_modulus_in_HSE06_in_GPa": 22}, "structure": {"cell": {"a": 6.494}, "sites": [["Na", "4a", 0, 0, 0], ["I", "4b", 0.5, 0.5, 0.5]], "relaxed_in": "HSE06", "starting_structure": "a measured one from the Crystallography Open Database"}, "notes_on_the_results": {"notes": ["Elastic constants in GPa (atoms relaxed under strains of about 1%): C₁₁ = 31.0, C₁₂ = 8.0, C₄₄ = 7.5.", "A polycrystal, by Hill's mean: bulk modulus 15.7 GPa, shear modulus 8.9 GPa, Young's modulus 22.5 GPa, Poisson's ratio 0.26.", "Held at the hybrid's lattice and not its own, and with its atoms relaxed, r²SCAN gives a bulk modulus of 16.0 GPa and a shear modulus of 9.6 GPa."]}, "run_times": {"this_calculation": ["r²SCAN relaxation in a fixed cell for the elastic constants, 3 runs (2 atoms, 7×7×7 k-mesh, 1 step): 5 to 10 s each on 4 vCPUs (Intel Xeon), summing to 24 s.", "HSE06 relaxation in a fixed cell for the elastic constants, 2 runs (2 atoms, 4×4×4 k-mesh, 1 step): 4 to 5 s each on 16 vCPUs (Intel Xeon).", "r²SCAN single point for the elastic constants, 4 runs (2 atoms): from 1 s (4×4×4 k-mesh) to 2 s (7×7×7 k-mesh) on 4 vCPUs (Intel Xeon), summing to 6 s.", "Together these used 4.4 vCPU-minutes."]}}